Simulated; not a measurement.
{"formula": "V2O3", "space_group": "P1", "property": "magnetic ground state among collinear orders", "method": {"name": "r²SCAN+U (U = 1 eV on V)", "program": "dft", "known_error": "On oxides and halides with a U in our tests, it told rightly whether a magnet has a net moment or is an antiferromagnet in 158 of 184, missed measured ordered moments by 0.3 μB on average, and gave an order to 10 of 11 that really have none. Its competing phases and elements may have used any of our builds. Put on one zero, their energies agreed within 0.13 meV per atom in nine of ten, but about one magnetic run in fifty ended in another state."}, "notes": ["The moments are spins alone, and a site's is that within a sphere whose radius is about 0.4 of its atom's shortest bond.", "A label such as V1 counts that element's sites, in the structure's order.", "In our tests on oxides, the gap in r²SCAN with a U missed measured ones by 0.5 eV on average, and was about as often too wide as too narrow."], "caution": "Some of these results are doubtful; see the notes after them.", "values": {"magnetic_order": "antiferromagnetic", "kind_of_order_is_decided_in_this_method": true, "net_moment_μB_per_formula_unit": 0.0, "site_moments_μB": {"V1": [1.5, -1.5], "V2": [1.53, -1.53], "V3": [1.52, -1.52], "V4": [1.51, -1.51], "V5": [1.45, -1.45], "V6": [1.45, -1.45], "O1": [0.05, -0.05], "O3": [0.04, -0.04]}, "list_of_orders": [{"order": "the ground state's order (spins opposed in all of the V3–V4 pairs at 2.80 Å, none of the V2–V6 pairs at 3.18 Å, none of the V3–V5 pairs at 3.19 Å, none of the V3–V6 pairs at 3.46 Å, none of the V2–V4 pairs at 3.68 Å, half of the V1–V3 pairs at 3.69 Å, all of the V2–V4 pairs at 3.70 Å and all of the V1–V4 pairs at 4.84 Å)", "energy_meV_per_magnetic_atom": -60}, {"order": "spins opposed in all of the V3–V4 pairs at 2.80 Å, none of the V2–V6 pairs at 3.18 Å, all of the V3–V5 pairs at 3.19 Å, all of the V3–V6 pairs at 3.46 Å, none of the V2–V4 pairs at 3.68 Å, half of the V1–V3 pairs at 3.69 Å, all of the V2–V4 pairs at 3.70 Å and none of the V1–V4 pairs at 4.84 Å", "energy_meV_per_magnetic_atom": -59}, {"order": "spins opposed in all of the V3–V4 pairs at 2.80 Å, all of the V2–V6 pairs at 3.18 Å, none of the V3–V5 pairs at 3.19 Å, all of the V3–V6 pairs at 3.46 Å, none of the V2–V4 pairs at 3.68 Å, half of the V1–V3 pairs at 3.69 Å, all of the V2–V4 pairs at 3.70 Å and none of the V1–V4 pairs at 4.84 Å", "energy_meV_per_magnetic_atom": -58}, {"order": "parallel spins", "energy_meV_per_magnetic_atom": 0}]}, "structure": {"cell": {"a": 3.033, "b": 6.519, "c": 7.662, "alpha": 79.9, "beta": 89.86, "gamma": 76.57}, "sites": [["V", "1a", 0, 0, 0], ["V", "1a", 0.056, 0.8999, 0.6571], ["V", "1a", 0.3322, 0.3486, 0.6134], ["V", "1a", 0.377, 0.2486, 0.2712], ["V", "1a", 0.6352, 0.6873, 0.3154], ["V", "1a", 0.6982, 0.5614, 0.9532], ["O", "1a", 0.1529, 0.7013, 0.4759], ["O", "1a", 0.1603, 0.6262, 0.1341], ["O", "1a", 0.2273, 0.55, 0.7924], ["O", "1a", 0.4767, 0.0561, 0.5143], ["O", "1a", 0.5083, 0.9728, 0.1756], ["O", "1a", 0.568, 0.8711, 0.8594], ["O", "1a", 0.8156, 0.378, 0.4119], ["O", "1a", 0.8587, 0.2773, 0.0956], ["O", "1a", 0.9097, 0.1935, 0.7572]], "relaxed_in": "r²SCAN+U (U = 1 eV on V)", "starting_structure": "a calculated one from the Materials Project"}, "ground_state": {"method": "r²SCAN+U", "program": "dft", "energy_above_hull_meV_per_atom": 65}, "notes_on_the_results": {"notes": ["By their coarse meshes of k-points, the list's energies can be several meV off.", "The crystal's structure is within 0.1 Å of space group C2.", "The crystal lies 65 meV per atom above another structure of this formula, a measured one (COD 1532125) in space group C2/c.", "Spins are opposed in all of the V3–V4 pairs at 2.81 Å and in all of the V1–V2 pairs at 2.81 Å. The pairs that O bridges at over 140° are V–O–V at 4.12 to 4.29 Å (152 to 179°), all parallel; and V–O–V at 4.84 Å (176°), all opposed.", "This is the lowest state found from 65 collinear starts. The list's distances and energies, per V, are from rougher runs with fewer k-points, on one structure close to the final one. With the two compared states relaxed and with the full k-points, this state lies 37 meV per V below parallel spins. The list leaves out further states, from −57 up.", "The electrons with a U may settle in several states, and this is the lowest that a search found in this cell."]}}